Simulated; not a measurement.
{"formula": "Zn2V2O7", "space_group": "C2/c", "property": "point defect", "of": {"defect": "Li on Zn's site"}, "method": {"name": "r²SCAN supercell at one k-point, searched from several starting structures in PBEsol, corrected for its size, and set against HSE06's band edges", "program": "VASP 6.6.1, with our DFT code for the band edges and the permittivity, and pydefect 0.10.1 for the correction", "known_error": "Twenty-four acceptors' levels were 0.26 eV from measured ones on average, and mostly too deep; formation energies were 0.5 eV off for Schottky and Frenkel pairs, nearly all in halides, and a like calculation of neutral oxygen vacancies was 0.8 eV off."}, "notes": ["Charges from +1 to −1 were calculated, in a supercell of 88 atoms whose images lie 10.1 Å apart. There, at one mean-value k-point, away from Γ, VASP relaxed seven defect structures with PBEsol, and then, with r²SCAN, the best at each charge that the defect held. A relaxation stops, often at its first step in the second functional, once it is predicted to gain under 4 meV more in the first or 8 meV in the second, and that gain is counted. One that runs out of steps may have up to 50 meV left. The size correction (after Kumagai and Oba) uses a static permittivity of 8.7 to 10.6 by axis.", "This Li has no valence electron left to give once the defect's charge is −1, so at +1 the further holes are on the host's atoms, some of which may have formed a new bond. Only the nearest neighbours are listed, so longer bonds may be left out. In such a compound of V, HSE06's gap may be too wide as well as too narrow, and the levels' depths err with it. The edges' error also passes into the formation energies of charged states, and of those with a shallow or localised carrier.", "The remaining notes are on the crystal's structure and ground state.", "In our tests on thirteen oxides of pentavalent V, the gap in r²SCAN was from 13% narrower than the measured one to 30% wider, and more often wider."], "caution": "Some of these results are doubtful; see the notes after them.", "structure": {"cell": {"a": 7.47, "b": 8.262, "c": 10.1, "beta": 111.62}, "sites": [["Zn", "8f", 0.1773, 0.0744, 0.4791], ["V", "8f", 0.2436, 0.255, 0.7936], ["O", "4e", 0, 0.6879, 0.25], ["O", "8f", 0.1108, 0.096, 0.105], ["O", "8f", 0.2156, 0.2703, 0.3618], ["O", "8f", 0.2169, 0.4163, 0.1143]], "relaxed_in": "r²SCAN", "starting_structure": "a calculated one from the Materials Project"}, "values": {"host_band_gap_eV": 4.04, "stable_charges": [1, -1], "further_charges_may_be_stable": true, "transition_levels": [{"charges": "+1/-1", "above_valence_band_eV": 0.71, "below_conduction_band_eV": 3.33}], "formation_energy_with_fermi_level_at_valence_band_top_eV": {"+1": 1.29, "-1": 2.71}, "formation_energy_with_fermi_level_in_mid_gap_eV": 0.69, "growth_for_these_energies": {"favours_the_defect": "most", "chemical_potentials_from_elements_at_0_K_eV": {"Li": -3.38, "Zn": -2.52}, "in_equilibrium_with": ["O₂ gas at 1000 K and 1 bar", "solid LiVO₃ from the Materials Project"]}}, "ground_state": {"method": "r²SCAN", "program": "our DFT code", "energy_above_hull_meV_per_atom": 0, "magnetic_order": "none"}, "notes_on_the_results": {"notes": ["Aligned by the mean electrostatic potential, HSE06's valence-band top lies 0.78 eV below r²SCAN's, and its conduction-band bottom 0.50 eV above r²SCAN's, whose gap is 2.76 eV with the supercell's settings. Unless it is said below, a deep level stays put while those edges move, so its depth changes by that edge's shift.", "The level (+1/−1) takes more than one electron at once, but there the charge 0 lies 0.07 eV higher with its hole self-trapped (and its self-interaction taken out), so near that a negative U isn't shown.", "At a charge of −1, it has 5 O at 1.97 to 2.12 Å, where Zn had 5 O at 1.94 to 2.09 Å. At a charge of +1, it has 5 O at 1.92 to 2.08 Å, where Zn had 5 O at 1.94 to 2.09 Å, and lies 0.4 Å off the site, and 2 O atoms have moved 0.8 Å off their sites.", "The following capture's numbers are only for information, and aren't settled, since one of its two states is never stable. At a charge of 0 the defect can capture an electron from the conduction-band bottom, which frees 3.40 eV. The atoms then move, by 2.2 amu^½ Å in mass-weighted distance, and give 0.81 eV to phonons, so the emission peaks at 2.59 eV. Of that relaxation, 0.24 eV is the correction for the cell's size, mostly for the ions' polarisation beyond it. The motion and its forces are only those within the cell. By the forces that set off that motion, the phonons' mean energy is 78 meV, and so the Huang–Rhys factor is 10. That makes the band 0.59 eV wide at half its height in the cold, and 0.62 eV at 300 K. The two states' parabolas cross 2.1 eV up, which is the classical barrier to capture without light. Any error in HSE06's gap passes into these energies. This capture is at the level (0/−1), 0.64 eV above the valence-band top and 3.40 eV below the conduction-band bottom. That isn't among the levels above, since the state at a charge of 0 misses being stable by 0.07 eV where it comes nearest. In that state the hole traps itself. It is shared by two O, which close from 2.76 to 2.63 Å and hold 54% and 24% of its orbital.", "With the Fermi level at the valence-band top, the formation energy is 2.07 eV at a charge of 0. By these runs that charge is never stable.", "O₂ is taken as no richer than at 1000 K and 1 bar, and all else is at 0 K. With the Fermi level less than 1.33 eV below the conduction-band bottom its energy is below zero, so it would form until it had pushed the Fermi level back."]}, "run_times": {"this_property": ["Our DFT code, r²SCAN single point (22 atoms, 30 k-points): 11 s on 4 vCPUs (AMD EPYC).", "Our DFT code, HSE06 single point with band energies (22 atoms, 30 k-points, bands at 2 k-points): 1.9 min on 16 vCPUs (AMD EPYC).", "Our DFT code, r²SCAN single point with band energies (22 atoms, 75 k-points, bands at 4 k-points): 13 s on 4 vCPUs (AMD EPYC).", "Our DFT code, r²SCAN DFPT Γ-point phonons, permittivity and Born charges with their ground state (22 atoms, 48 k-points, further k-points of its own for the field's response): 45 s on 16 vCPUs (AMD EPYC).", "pydefect, finite-size charge corrections, 15 runs: 2 to 4 s each on 4 vCPUs, summing to 37 s.", "Its runs, timed or not, include those on the perfect crystal, and any on an element, but not those behind its hull of competing phases."]}}